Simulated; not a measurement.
{"formula": "Ba3LaBi2O9", "space_group": "P-3m1", "property": "plasma frequency and Fermi velocity", "method": {"name": "r²SCAN", "program": "The DFT code and BoltzTraP2 26.3.1", "known_error": "In our tests on 28 metals, its plasma frequencies missed the measured ones by 13% in the median and were mostly too high, most of all in the magnets Fe and FeSn, at 1.7 and 2.6 times the measured."}, "notes": ["BoltzTraP2 interpolated the bands from 101 irreducible k-points. The sums over the Fermi surface are at 300 K, without spin–orbit coupling. The plasma frequency is Drude's, unscreened. All electrons are taken to have one mean free path λ, which isn't calculated. Correlations that make electrons heavier are left out."], "caution": "The crystal's structure or ground state is in some doubt; see the notes after the results.", "structure": {"cell": {"a": 6.229, "c": 7.658}, "sites": [["Ba", "1a", 0, 0, 0], ["Ba", "2d", "1/3", "2/3", 0.3215], ["La", "1b", 0, 0, 0.5], ["Bi", "2d", "1/3", "2/3", 0.8353], ["O", "3e", 0.5, 0, 0], ["O", "6i", 0.1738, 0.8262, 0.6797]], "relaxed_in": "r²SCAN", "starting_structure": "a calculated one from the Alexandria database"}, "values": {"plasma_frequency_eV": 1.86, "rms_fermi_velocity_1e5_m_per_s": 4.07, "resistivity_times_mean_free_path_1e-16_ohm_m2": 62.4, "lowest_plasma_frequency_eV": 1.06, "highest_plasma_frequency_eV": 2.15, "resistivity_times_mean_free_path_along_best_axis_1e-16_ohm_m2": 49.4, "resistivity_times_mean_free_path_along_worst_axis_1e-16_ohm_m2": 132}, "ground_state": {"method": "r²SCAN", "program": "dft", "energy_above_hull_meV_per_atom": 49, "magnetic_order": "none"}, "notes_on_the_results": {"notes": ["The plasma frequency is 2.15 eV in the ab plane and 1.06 along c, with a root mean square of 1.86. On their own k-mesh, these sums have 0.14 states per eV and atom at the Fermi level.", "The resistivity times λ is 49.4 × 10⁻¹⁶ Ω m² in the ab plane and 132 along c, with a harmonic mean of 62.4.", "The remaining notes are on the crystal's structure and ground state.", "The ground state's Fermi level lies about 1.4 eV above a gap of about 0.5 eV, with 1 electron between them for every 15 atoms.", "By the formula's charges, its Bi has a partly filled s shell, so in the real crystal those ions may split into two valences and open a gap. In our tests BaBiO₃, SrBiO₃ and BiO₂ were metals with one Bi site, but had gaps in lower forms with two."]}, "run_times": {"this_property": ["r²SCAN single point with band energies, 3 runs (15 atoms, 240 k-points): from 9 s (bands at 38 k-points) to 24 s (bands at 320 k-points) on 16 vCPUs (AMD EPYC), summing to 44 s.", "BoltzTraP2, band interpolation and Boltzmann transport, 2 runs (15 atoms, 1 band): 2 s (38 irreducible k-points) and 2 s (101 irreducible k-points) on 4 vCPUs (AMD EPYC).", "Together these used 12 vCPU-minutes."]}}